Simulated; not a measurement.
{"formula": "In", "space_group": "Fmmm", "property": "orbital make-up of the electronic states", "method": {"name": "r²SCAN, with Löwdin's projections of the states", "program": "our DFT code", "known_error": "In our tests on 61 crystals, our DFT code and VASP agreed within 0.05 eV on a centre and 1 point on a share nine times in ten, but another choice of orbitals often changes a share by 10 to 60% of itself, and typically moves a centre by 0.1 eV, or by 0.3 for an early metal's d and 0.7 for a metal's p."}, "notes": ["Our DFT code projects the states on free atoms' orbitals, made orthogonal by Löwdin's method, and our own script averages over energy, so counts and shares are approximate.", "A shell's centre is the mean energy of the middle 80% of its filled states, over all its element's atoms, and its marks are the means around their 10% and 90% points. Its count includes its share of the bonds, so a formally empty shell has one too.", "Energies are from the Fermi level, and states are counted down to −17 eV. A shell may have gaps between its marks, so its centre is a mean and needn't be a level. Weight in a distant band can pull a mark far out, and the centre too.", "Densities of states are of both spins, and are converged to about 5%, except beside narrow peaks and in dips. Those at the Fermi level are averaged over about 0.1 eV, so beside a steep edge they take in its tail.", "The rest of the states lies in shells that aren't named, such as most elements' outer s, or in no orbital, as between the atoms.", "These states are calculated without spin–orbit coupling, which would split In 5p."], "caution": "The crystal's structure or ground state is in some doubt; see the notes after the results.", "values": {"filled_shells": {"In 5s": {"electrons_per_atom": 1.3, "centre_eV": -4.71, "lower_mark_eV": -8.4, "upper_mark_eV": -1.1}, "In 5p": {"electrons_per_atom": 1.7, "centre_eV": -3.39, "lower_mark_eV": -7.7, "upper_mark_eV": -0.5}}, "states_at_the_fermi_level_per_eV_per_atom": 0.45, "mean_states_per_eV_per_atom_in_ranges_from_the_fermi_level": {"−1.5 to 0 eV": 0.46, "−0.3 to 0 eV": 0.48, "0 to 0.3 eV": 0.44, "0 to 1.5 eV": 0.44}, "shares_at_the_fermi_level_percent": {"In 5p": 75, "In 5s": 23, "the rest": 2}, "states_at_the_fermi_level_per_eV_per_atom_of_its_element": {"In 5s": 0.1, "In 5p": 0.34}}, "structure": {"cell": {"a": 3.204, "b": 5.66, "c": 11.78}, "sites": [["In", "8i", 0, 0, 0.1294]], "relaxed_in": "r²SCAN", "starting_structure": "a calculated one from the Open Quantum Materials Database"}, "ground_state": {"method": "r²SCAN", "program": "our DFT code", "energy_above_hull_meV_per_atom": 0, "magnetic_order": "none"}, "notes_on_the_results": {"notes": ["Within 1.5 eV of the Fermi level the density of states, per eV and atom and averaged over about 0.1 eV, is highest (0.50) at −0.30 eV. Within 1.5 eV of the Fermi level it is lowest (0.38) at −1.45 eV.", "The remaining notes are on the crystal's structure and ground state.", "The crystal's relaxation moved far from the starting structure."]}, "run_times": {"this_property": ["Our DFT code, r²SCAN single point with density of states (2 atoms, 13×13×13 k-mesh, 24×24×24 k-mesh for the density of states): 22 s on 16 vCPUs (Intel Xeon)."]}}